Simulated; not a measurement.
{"formula": "VCoNiZn", "space_group": "P4mm", "property": "electric field gradients and quadrupole couplings", "method": {"name": "r²SCAN", "program": "our DFT code", "known_error": "In our tests on 74 crystals, none a known magnet or with a U, 83 quadrupole couplings lay typically 10% from the measured ones, but small ones can be far off, and in four salts with nearly degenerate d orbitals Fe's Mössbauer splittings were mostly 1.6 to 3 times too large."}, "notes": ["The gradients are for atoms at rest. Vzz is the tensor's principal value of largest size. A coupling is the size of eQVzz/h, for the isotope's tabulated quadrupole moment Q (Stone, IAEA, INDC(NDS)-0833, 2021).", "The gradient at Ni is less sure than the known error says. In our repeats of gradients over 0.3 × 10²¹ V/m² that passed our other checks, our DFT code's and VASP's sizes differed by over a quarter at 17 of 48 sites of Ni and 12 of 44 of Ir, against 4% of all others.", "The gradients are those of the magnetic state, whose order, uneven filling of the orbitals or slight distortion can give a site a gradient or an asymmetry that the structure's symmetry forbids. Where it makes a site's atoms differ, the largest is given. An NQR line leaves out the hyperfine field of that order, which would split it.", "The remaining notes are on the crystal's structure and ground state.", "r²SCAN puts the magnetic metals Cr, Fe and Co too low in energy beside many of their compounds, so one that has been made can seem unstable, most of all where that element is among its competing phases.", "r²SCAN can give a metal moments that are too large, or that the real one lacks, and can choose the wrong order."], "caution": "Some of these results are doubtful; see the notes after them.", "values": {"sites": {"V": {"Vzz_1e21_V_per_m2": 2.62, "asymmetry": 0.0, "Vzz_axis": "along c", "isotope": "51V", "quadrupole_coupling_size_MHz": 3.29, "highest_NQR_line_MHz": 0.705}, "Co": {"Vzz_1e21_V_per_m2": 0.38, "asymmetry": 0.0, "isotope": "59Co", "quadrupole_coupling_size_MHz": 3.83, "highest_NQR_line_MHz": 0.82}, "Ni": {"Vzz_1e21_V_per_m2": -2.52, "asymmetry": 0.0, "isotope": "61Ni", "quadrupole_coupling_size_MHz": 9.85, "highest_NQR_line_MHz": 4.93}, "Zn": {"Vzz_1e21_V_per_m2": -3.07, "asymmetry": 0.0, "isotope": "67Zn", "quadrupole_coupling_size_MHz": 9.07, "highest_NQR_line_MHz": 2.72}}}, "structure": {"cell": {"a": 2.883, "c": 5.701}, "sites": [["V", "1a", 0, 0, 0], ["Co", "1b", 0.5, 0.5, 0.2346], ["Ni", "1b", 0.5, 0.5, 0.7523], ["Zn", "1a", 0, 0, 0.4955]], "relaxed_in": "r²SCAN", "starting_structure": "a calculated one from the Alexandria database"}, "ground_state": {"method": "r²SCAN", "program": "our DFT code", "energy_above_hull_meV_per_atom": 54, "magnetic_order": "ferromagnetic"}, "notes_on_the_results": {"notes": ["By Löwdin's projections, V's d orbitals hold 4.02 electrons, and dxy + dx²−y² − (dxz + dyz)/2 − dz² is +0.09, with z along the axis of Vzz. These counts move charge from anions to cations, so they compare only between sites with like neighbours, and to about 0.03 electron. A positive imbalance makes Vzz more positive, but uneven p orbitals, which aren't counted, often outweigh it.", "At Co, Ni and Zn, a coarser mesh of k-points may change the gradient by up to a quarter, or by 0.04 × 10²¹ V/m² where it is small.", "The remaining notes are on the crystal's structure and ground state.", "The crystal's relaxation moved far from the starting structure."]}, "run_times": {"this_property": ["Our DFT code, r²SCAN single point with electric field gradients, 2 runs (4 atoms, spin-polarised): 65 s (7,840 k-points) and 2.5 min (20,412 k-points) on 16 vCPUs (AMD EPYC).", "Our DFT code, r²SCAN single point (4 atoms, 4,410 k-points, spin-polarised): 2.4 min on 4 vCPUs (AMD EPYC).", "Together these used 68 vCPU-minutes."]}}